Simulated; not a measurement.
{"molecule": "GaCl3(C2H4)", "what": "The cross section and rate for the ionisation of trichloro(ethylene)gallium by electrons, with its polarisability, in the gas", "formula": "C2H4Cl3Ga", "ligands": {"C2H4": "ethylene"}, "about": "Each species is calculated as one molecule in vacuum, in its lowest form found. Molecules are chosen to fill series, and some have never been made.", "series": ["The ions of MCl3(C2H4), in the gas", "The ions of Ga(C2H4)X3, in the gas", "The ions of GaCl3L (L neutral), in the gas"], "method": {"structure": "The lowest form found of the neutral, a singlet, from starts that the learned potential OrbMol-v2 proposed. It was relaxed in ωB97X-D3(BJ), in PySCF.", "cross_section": "The binary-encounter-Bethe (BEB) model of Kim and Rudd (Phys. Rev. A 50, 3954), a formula with no fitted constant, on the binding and kinetic energies of Hartree–Fock orbitals from PySCF 2.15.1. Those are in def2-TZVP. The level with the largest share (96%) of the orbital that ωB97X-D3(BJ)'s ion lacks is moved to ωB97M-V's vertical ionisation energy, as is any that lies above that, and the others keep Hartree–Fock's energies, which are often too deep. The rates depend strongly on those levels, so they're rougher than the peak. It's the total over all the ions that a collision gives, but leaves out excitation followed by autoionisation. Orbitals of like energies are listed together. Atoms beyond Ne have that basis uncontracted, and SBKJC core potentials, after Huo and Kim (Chem. Phys. Lett. 319, 576). Ionisation from those cores is left out.", "on_G₀W₀'s_levels": "The same sum, on ωB97X-D3(BJ)'s orbitals in that basis, with their binding energies from PySCF's G₀W₀ (density-fitted, by analytic continuation), and with no level moved. Each estimates a band of the photoelectron spectrum, without spin–orbit coupling, though beyond about 20 eV a real band often breaks up into satellites. Levels that DFT puts deeper than 40 eV only keep DFT's energies, and are marked so. A level's make-up is Löwdin's, in the free atoms' orbitals.", "dipole_and_polarisability": "ωB97M-V without its VV10 term, in PySCF, with all electrons in x2c-TZVPPall and diffuse functions. The polarisability is the electronic part alone, from the dipole in small static fields."}, "checks_against_measurements": ["On 13 measured peak cross sections of main-group molecules (etchants, CO2 and halides of Si, Ga, Ge and Sn), BEB on Hartree–Fock's levels is off by a mean of 1.54 Å² (20.6%), and it misses the limits that were set beforehand (20% in values, 50% in their differences, and 85% of those with the right sign). Its mean signed error is -9.8%, and its largest is 3.71 Å². Its differences between related molecules are 38% off, and 10 of the 11 that are clearly not zero have the right sign. On those 13, BEB on G₀W₀'s levels is off by 22.7%, and misses the limits too. On 7 more (alcohols, oxides of nitrogen and C2H2), which are too few to judge, the two are off by 12.5% and 20.6%, or 16.1% and 19.5% with a rough value for SiMe4.", "The rates, and the cross sections away from the peak, aren't checked.", "On 240 measured photoelectron bands up to 20 eV, of 50 small closed-shell molecules with no metal (matched in order), G₀W₀ is off by a mean of 0.24 eV (1.6%) and at most 1.0 eV, which passes the limit of 3% that was set beforehand. On 58 measured first bands of closed shells, many with heavy atoms, G₀W₀ is off by a mean of 0.15 eV (1.3%) and at most 0.5 eV, which passes the limit of 3% that was set beforehand. Radicals' aren't checked.", "On 16 measured polarisabilities (of hydrides, halides, three metallocenes and OsO4), ωB97M-V is off by a mean of 0.31 Å³ (3.6%), which passes the limit of 6% that was set beforehand, as do its trends. It had no case like this one, so this counts as unchecked."], "vertical_ionisation_energy_eV": {"ωB97M-V": 11.19, "PBE0-D3(BJ)": 10.76, "r²SCAN-D4": 10.42, "B2GP-PLYP-D3(BJ)": 11.15, "CCSD(T)": 11.38}, "Hartree–Fock_orbitals_[binding_eV,kinetic_eV,electrons]": [[11.8, 29.2, 2, "moved to the ionisation energy"], [12.2, 24.0, 2], [12.5, 26.1, 8], [13.8, 21.9, 2], [14.1, 24.4, 4], [15.5, 28.9, 2], [16.9, 22.1, 2], [17.8, 34.8, 2], [19.3, 25.7, 2], [23.3, 34.4, 2], [29.1, 29.4, 6], [30.4, 35.5, 2], [34.0, 343.8, 10], [125.1, 166.7, 6], [181.0, 88.5, 2], [307.5, 435.9, 4]], "BEB_cross_section_Å²": {"12 eV": 0.0852, "15 eV": 1.74, "20 eV": 5.53, "30 eV": 10.8, "50 eV": 15.3, "70 eV": 16.3, "100 eV": 15.8, "200 eV": 12.6, "500 eV": 7.49, "1000 eV": 4.6}, "its_peak": {"eV": 74, "Å²": 16.3}, "BEB_rate_coefficient_for_Maxwellian_electrons_m³_per_s": {"kT = 2 eV": {"value": 2.2e-16, "with_the_methods'_highest_and_lowest_ionisation_energies": [2.2e-16, 2.6e-16]}, "kT = 3 eV": {"value": 2.4e-15, "with_the_methods'_highest_and_lowest_ionisation_energies": [2.4e-15, 2.6e-15]}, "kT = 5 eV": {"value": 1.9e-14, "with_the_methods'_highest_and_lowest_ionisation_energies": [1.8e-14, 1.9e-14]}, "kT = 10 eV": {"value": 1.1e-13, "with_the_methods'_highest_and_lowest_ionisation_energies": [1.1e-13, 1.1e-13]}}, "on_G₀W₀'s_levels": {"G₀W₀_levels_[binding_eV,kinetic_eV,electrons,make-up]": [[11.4, 30.1, 2, "59% Cl 3p, 38% C 2p"], [11.5, 24.3, 2, "100% Cl 3p"], [11.8, 27.5, 8, "98% Cl 3p"], [13.2, 24.9, 6, "71% Cl 3p"], [14.6, 29.1, 2, "50% C 2p, 46% H 1s"], [16.1, 27.3, 2, "35% C 2p, 30% Cl 3p"], [16.2, 31.0, 2, "45% C 2p, 22% Cl 3p"], [17.9, 26.1, 2, "66% C 2p, 27% H 1s"], [21.1, 35.7, 2, "35% H 1s, 35% C 2s"], [24.4, 78.5, 4, "71% Cl 3s"], [25.2, 82.8, 2, "54% Cl 3s"], [26.3, 37.4, 2, "49% C 2s"], [27.7, 352.3, 4, "99% Ga 3d"], [27.8, 288.7, 6, "83% Ga 3d"], [107.0, 165.5, 6, "100% Ga 3p", "DFT's"], [157.8, 87.8, 2, "100% Ga 3s", "DFT's"], [281.4, 435.4, 4, "99% C 1s", "DFT's"]], "BEB_cross_section_Å²": {"12 eV": 0.183, "15 eV": 2.42, "20 eV": 6.65, "30 eV": 12.4, "50 eV": 17.0, "70 eV": 17.9, "100 eV": 17.3, "200 eV": 13.7, "500 eV": 8.21, "1000 eV": 5.06}, "its_peak": {"eV": 72, "Å²": 17.9}, "BEB_rate_coefficient_for_Maxwellian_electrons_m³_per_s": {"kT = 2 eV": 3.1e-16, "kT = 3 eV": 3.1e-15, "kT = 5 eV": 2.3e-14, "kT = 10 eV": 1.2e-13}, "agreement": "Its first level, at 11.43 eV, is 2% above ωB97M-V's vertical ionisation energy without its spin–orbit shift. Its peak is 10% above that on Hartree–Fock's levels, and its rate at kT = 3 eV is 29% above theirs."}, "in_ωB97M-V": {"dipole_moment_D": 3.99, "mean_polarisability_Å³": 14.1}, "atoms_in_ωB97X-D3(BJ)_Å": "Ga 0.000 0.000 0.000; Cl 0.111 -2.017 -0.696; Cl -0.418 1.524 -1.440; Cl 1.251 0.524 1.651; C -2.026 0.493 1.494; C -2.456 -0.420 0.612; H -1.703 0.211 2.489; H -2.008 1.550 1.249; H -2.497 -1.474 0.862; H -2.801 -0.131 -0.376", "run_times": ["ωB97X-D3(BJ) relaxations of a neutral species, with its vibrations, and its single points in four functionals and with spin–orbit coupling, and its ions at that structure, its Hartree–Fock orbitals and its dipole in small fields, in PySCF (10 atoms): 1,064 s on 8 vCPUs (AMD EPYC).", "ωB97X-D3(BJ) single points of a neutral and its cation, with the neutral's Hartree–Fock orbitals and G0W0 levels, in PySCF (10 atoms): 183 s on 4 vCPUs (AMD EPYC)."]}